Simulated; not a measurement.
{"formula": "SrCo2Ga2", "space_group": "Fddd", "property": "magnetocrystalline anisotropy and orbital moments", "method": {"name": "r²SCAN with spin–orbit coupling, in the projected form, by second variation, summed by tetrahedra, without the spins' canting", "program": "dft", "known_error": "On 20 ferromagnetic metals in our tests, given their measured structures and orders, it had the measured easy direction for 16 and the anisotropy constant within a factor of two for 10, but another order can reverse its sign. r²SCAN has no unique form for spins that can tilt. On 60 random magnets with small cells, in the DFT code but with smearing, older PAW data and coarser k-meshes, the spin–orbit part in its multicollinear form, which we trust less, differed from the projected form's by a median of 21%, and had the other sign for 6."}, "notes": ["The anisotropy is for 0 K, and includes the dipolar energy. We haven't tested the orbital moments against measurements.", "The remaining notes are on the crystal's structure and ground state.", "r²SCAN puts the magnetic metals Cr, Fe and Co too low in energy beside many of their compounds, so one that has been made can seem unstable, most of all where that element is among its competing phases.", "r²SCAN can give a metal moments that are too large, or that the real one lacks, and can choose the wrong order."], "caution": "Some of these results are doubtful; see the notes after them.", "values": {"anisotropy_constant_MJ_per_m3": 0.034, "anisotropy_energy_meV_per_magnetic_atom": 0.0099, "easy_axis": "b", "hard_axis": "c", "direction_is_clear_of_the_k_point_error": false, "orbital_moments_μB": {"spins along b": {"Co": 0.063}, "spins along a": {"Co": 0.052}}}, "structure": {"origin_choice": 2, "cell": {"a": 5.693, "b": 9.903, "c": 13.29}, "sites": [["Sr", "8a", 0.125, 0.125, 0.125], ["Co", "16g", 0.125, 0.125, 0.5056], ["Ga", "16f", 0.125, 0.4479, 0.125]], "relaxed_in": "r²SCAN", "starting_structure": "a calculated one from the Alexandria database"}, "ground_state": {"method": "r²SCAN", "program": "dft", "energy_above_hull_meV_per_atom": 215, "magnetic_order": "antiferromagnetic"}, "notes_on_the_results": {"notes": ["In the calculated order, spins are parallel out to 2.86 Å, and opposed in all of the Co–Co pairs at 3.17 Å and in all at 4.38 Å. The real crystal's pattern can be another.", "Spin–orbit coupling is added to the collinear state by second variation. In r²SCAN the spin moments within atomic spheres are Co ±1.17 μB.", "The easiest direction comes out as b. Spins along a cost 0.0099 meV per magnetic atom more, and along c, the hardest, 0.0317. The barrier between the first two is K = 0.0340 MJ/m³, to within about 0.0255 from the k-points and how they are summed. K is too near its error, so which direction is easier isn't settled.", "In meV per magnetic atom, the energy along a less that along b is made of +0.0092 from spin–orbit coupling in second variation with smearing, −0.0025 from removing the smearing and +0.0032 from the dipolar fields between the atoms (without a sample's shape). Half the change in each element's spin–orbit energy is Sr −0.0039, Co +0.0223, Ga −0.0085. That splits what two elements cause together equally between them, and would add up to the first part if second order were exact.", "Orbital moments are means over a site's atoms, projected on orthogonalised (Löwdin) atomic orbitals, in second variation, and positive where parallel to the atom's spin.", "The elements' parts nearly cancel, so second variation may be far off a self-consistent result.", "The dipolar part is summed over the spin density of the run without spin–orbit coupling. It leaves out each atom's field on itself, taking an atom to be all the points that lie nearest to it. With touching spheres as the atoms, it would be +0.0038 meV per magnetic atom, in place of +0.0032.", "In its projected form, r²SCAN sees the spin density only along the direction that is being tested, so a tilt of the spins away from that direction has no exchange field. Symmetry lets the spins cant when they lie along some of these directions. The projected form leaves out the energy of that canting, which can exceed the whole anisotropy, and reverse its sign.", "The finest k-mesh has 2,744 points. The directions' energies are summed on it by tetrahedra, which have no smearing but converge more slowly with the k-mesh. The density, the spin and orbital moments and the elements' shares have a Gaussian smearing of 0.1 eV. The PAW data and the cutoff, of 561 eV, are the defaults of the DFT code."]}, "run_times": {"this_property": ["r²SCAN single point (10 atoms, 7×7×7 k-mesh, spin-polarised): 32 s on 8 vCPUs (Intel Xeon).", "NumPy and SciPy, dipolar sum over the spin density: 3 s on 8 vCPUs (Intel Xeon).", "r²SCAN single point with force-theorem magnetic anisotropy, continued from the converged state (10 atoms, 7×7×7 k-mesh, 14×14×14 k-mesh for the non-self-consistent bands, spin-polarised): 5.2 min on 8 vCPUs (Intel Xeon).", "Together these used 46 vCPU-minutes."]}}